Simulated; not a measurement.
{"formula": "Mg2Pd3Pt3", "space_group": "Pmmm", "property": "electric field gradients and quadrupole couplings", "method": {"name": "r²SCAN", "program": "our DFT code", "known_error": "These runs use's own PAW data, which differ from the ground state's."}, "notes": ["The gradients are for atoms at rest. Vzz is the tensor's principal value of largest size. A coupling is the size of eQVzz/h, for the isotope's tabulated quadrupole moment Q (Stone, IAEA, INDC(NDS)-0833, 2021). A site's number counts its element's sites in the structure's order.", "Spin–orbit coupling is left out, which can move the gradients at and beside Pt. In our tests it moved some heavy elements' by next to nothing, and Bi's in Bi₂Se₃ by over half."], "caution": "Some of these results are doubtful; see the notes after them.", "values": {"sites": {"Mg": {"Vzz_1e21_V_per_m2": -0.25, "asymmetry": 0.76, "isotope": "25Mg", "quadrupole_coupling_size_MHz": 1.22, "highest_NQR_line_MHz": 0.337}, "Pd1": {"Vzz_1e21_V_per_m2": -3.72, "asymmetry": 0.39, "isotope": "105Pd", "quadrupole_coupling_size_MHz": 59.3, "highest_NQR_line_MHz": 17.3}, "Pd2": {"Vzz_1e21_V_per_m2": -3.75, "asymmetry": 0.14, "isotope": "105Pd", "quadrupole_coupling_size_MHz": 59.8, "highest_NQR_line_MHz": 17.9}, "Pd3": {"Vzz_1e21_V_per_m2": -4.55, "asymmetry": 0.49, "isotope": "105Pd", "quadrupole_coupling_size_MHz": 72.6, "highest_NQR_line_MHz": 20.9}, "Pt1": {"Vzz_1e21_V_per_m2": -7.93, "asymmetry": 0.62, "Vzz_axis": "along a"}, "Pt2": {"Vzz_1e21_V_per_m2": -8.66, "asymmetry": 0.32, "Vzz_axis": "along c"}}}, "structure": {"cell": {"a": 3.933, "b": 3.958, "c": 7.8}, "sites": [["Mg", "2q", 0, 0, 0.2497], ["Pd", "1b", 0.5, 0, 0], ["Pd", "1d", 0.5, 0, 0.5], ["Pd", "1e", 0, 0.5, 0], ["Pt", "1g", 0, 0.5, 0.5], ["Pt", "2t", 0.5, 0.5, 0.2493]], "relaxed_in": "r²SCAN", "starting_structure": "a calculated one from the Alexandria database"}, "ground_state": {"method": "r²SCAN", "program": "our DFT code", "energy_above_hull_meV_per_atom": 4, "magnetic_order": "none"}, "notes_on_the_results": {"notes": ["By Löwdin's projections in our DFT code, Pt1's d orbitals hold 9.16 electrons, and dxy + dx²−y² − (dxz + dyz)/2 − dz² is +0.12, with z along the axis of Vzz; Pt2's d orbitals hold 9.18 electrons, and dxy + dx²−y² − (dxz + dyz)/2 − dz² is +0.11, with z along the axis of Vzz. These counts move charge from anions to cations, so they compare only between sites with like neighbours, and to about 0.03 electron. A positive imbalance makes Vzz more positive, but uneven p orbitals, which aren't counted, often outweigh it.", "The gradient at Pd1, Pd2, Pd3, Pt1 and Pt2 is what is left of large parts that cancel. In our repeats of gradients over 0.3 × 10²¹ V/m² that passed our other checks, our DFT code's and VASP's sizes differed by over a quarter at 3 of 36 sites of Pd.", "At Mg, Pd1, Pd2 and Pd3, a coarser mesh of k-points may change the gradient by up to a quarter, or by 0.04 × 10²¹ V/m² where it is small.", "We haven't compared a gradient at Pt1 and Pt2 with measurement, so the known error doesn't cover it."]}, "run_times": {"this_property": ["Our DFT code, r²SCAN single point with electric field gradients (8 atoms, 3,150 k-points): 64 s on 4 vCPUs (Intel Xeon).", "Our DFT code, r²SCAN single point with electric field gradients on a coarser k-mesh as a check (8 atoms, 1,408 k-points): 96 s on 4 vCPUs (Intel Xeon).", "Our DFT code, r²SCAN single point (8 atoms, 800 k-points): 34 s on 4 vCPUs (AMD EPYC).", "Together these used 13 vCPU-minutes."]}}